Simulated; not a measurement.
{"formula": "CsHoSiS4", "space_group": "P2_12_12_1", "property": "Pockels effect", "method": {"name": "r²SCAN perturbation theory for χ⁽²⁾, the Raman tensors and the Born charges, and r²SCAN+rVV10 finite displacements for the vibrations at Γ, in a clamped cell at 0 K and at low optical frequency", "program": "Our DFT code, with our own scripts for combining those by Veithen, Gonze and Ghosez's formula", "known_error": "In our tests on ten bulk crystals with gaps over 1.5 eV in r²SCAN, a main entry was typically 16% from the measured one and 0.6 to 1.3 times it, but three or four times off against films of AlN and GaN, and other entries were rougher."}, "notes": ["r is in Voigt's notation, with x, y and z along a, b and c. Symmetry gives the entries that aren't listed, and all change sign in the inverted crystal.", "Each largest value is over all polarisations of the light and directions of the field. The field's sense, which isn't given, is the one that makes r positive, and its parts' signs follow that.", "A field E changes the refractive index n by −n³rE/2.", "The tests that give the known error had no compound of Ho.", "The remaining notes are on the crystal's structure and ground state.", "Ho is calculated as trivalent, with its 4f electrons held in the core, so their moment and levels are left out. Its PAW file is pslibrary's, regenerated with an added f projector that was set by agreement with VASP.", "The gap in r²SCAN+rVV10 is usually too narrow, but the 4f levels that are left out, above all Pr's and Tb's, can really lie inside a wide gap, and make the real one narrower still."], "structure": {"cell": {"a": 6.283, "b": 6.644, "c": 17.547}, "sites": [["Cs", "4a", -0.0002, 0.0101, 0.0311], ["Ho", "4a", 0.2076, 0.5183, 0.7281], ["Si", "4a", 0.2099, 0.0202, 0.3328], ["S", "4a", 0.0564, 0.5154, 0.0952], ["S", "4a", 0.0648, 0.7469, 0.8533], ["S", "4a", 0.1029, 0.246, 0.8443], ["S", "4a", 0.1072, 0.0756, 0.2198]], "relaxed_in": "r²SCAN+rVV10", "starting_structure": "a measured one from the Crystallography Open Database"}, "values": {"largest_r_pm_per_V": 0.7, "largest_n3r_pm_per_V": 6.07, "largest_n3r_over_the_permittivity_along_the_field_pm_per_V": 0.65, "of_the_largest_r": {"light_polarised": "at θ = 45° from z and φ = 0° from x", "field": "along b", "electrons_part_pm_per_V": 0.16, "ions_part_pm_per_V": 0.54, "clamped_permittivity_along_the_field": 9.36, "vibrations_that_give_most": [{"frequency_cm-1": 103, "part_pm_per_V": 0.45, "kinetic_energy": "68% on S and 24% on Ho"}, {"frequency_cm-1": 278, "part_pm_per_V": -0.16, "kinetic_energy": "91% on S"}, {"frequency_cm-1": 137, "part_pm_per_V": 0.16, "kinetic_energy": "80% on S and 12% on Si"}]}, "r_pm_per_V": {"r52": 0.7, "r63": 0.3, "r41": 0.25}, "electrons_parts_pm_per_V": {"r52": 0.16, "r63": 0.13, "r41": 0.16}, "ions_parts_pm_per_V": {"r52": 0.54, "r63": 0.16, "r41": 0.08}, "refractive_indices_for_light_polarised": {"along a": 2.16, "along b": 2.12, "along c": 1.953}}, "ground_state": {"method": "r²SCAN+rVV10", "program": "our DFT code", "energy_above_hull_meV_per_atom": 0, "magnetic_order_without_4f_moments": "none"}, "notes_on_the_results": {"notes": ["The electrons' response keeps r²SCAN's own gap, which is about 3.4 eV on its k-mesh, though a mesh can miss the band edges. The cell is clamped, as above its acoustic resonances, so the part that a piezoelectric strain adds is left out.", "The product n³r is largest for about the same light and field as r.", "The ratio of n³r to the clamped permittivity along the field is largest for about the same light and field as r.", "The remaining notes are on the crystal's structure and ground state.", "An estimate puts this formula's other structure higher. It rests on a stored DFT result in our DFT code's r²SCAN, shifted by a fit to the scale of our DFT code's r²SCAN+rVV10. Only the shift depends on a structure that a learned potential relaxed."]}, "run_times": {"this_property": ["Our DFT code, r²SCAN DFPT Raman tensors and χ⁽²⁾ with their ground state (28 atoms, 9 k-points, 72-point k-mesh for the field's response in a reduced basis): 21 min on 16 vCPUs (AMD EPYC).", "Our DFT code, r²SCAN+rVV10 finite-difference Γ-point phonons with their ground state (28 atoms, 12 k-points): 32 min on 16 vCPUs (AMD EPYC).", "Our DFT code, r²SCAN DFPT permittivity and Born charges with their ground state (28 atoms, 12 k-points, 72-point k-mesh for the field's response in a reduced basis): 4.2 min on 16 vCPUs (AMD EPYC).", "Together these used 15 vCPU-hours."]}}